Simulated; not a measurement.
{"material": "amorphous Zr₀.₆Al₀.₄O₁.₈ on monolayer MoS₂", "family": "amorphous insulators on monolayer channels", "design": {"channel": "MoS2", "host": "Zr", "guest": "Al", "share": 0.4, "nitrogen": 0}, "what": "one cell of amorphous Zr₀.₆Al₀.₄O₁.₈", "formula": "Al16Zr24O72", "method": "Quenched from the melt with the learned potential PET-MAD, which also gave the vibrations, and relaxed with its cell in r²SCAN (our DFT code). The gap with vibrations is from one snapshot, so its difference from the gap at rest is noisy. A gap is at Γ. It passes over one filled level for every 20 anions, and up to as many empty ones that are spread over fewer than ten atoms. The optical permittivity is from r²SCAN in VASP.", "check_against_measurements": {"summary": "This method failed its check, against 20 barriers for holes by photoemission on MoS₂ and WS₂ of one or more layers. A change of insulator was 1.31 eV off (root mean square), where 0.5 was allowed and predicting no change gives 1.28. The values were 1.0 eV off, and the worst, one each of TiO₂ and ZnO, 2.5 eV. Three changes of channel on silica were 0.95 eV off, against 0.57. Six conduction edges by internal photoemission were from 0.4 eV too low to 1.4 eV too high. These figures are from before hydrogen was tethered to the anions in the melt. The channel's gap, which the barrier for electrons subtracts, is unchecked, as are the density, the permittivity and the bonds.", "properties": {}}, "caveats": ["By our own rule, a cell is partly crystallised if its cations' strongest Bragg peak is over half a perfect crystal's. Glassy ones have 0.15 to 0.4 of it, and some lie between.", "The hybrid's gaps of these glasses can miss those of real films by about 2 eV either way. Silica's is 9.9 eV against a measured 8.9 (Afanas'ev and Stesmans, 2000)."], "quench_ps": 14.1, "partly_crystallised": false, "density_g_cm3": 4.586, "optical_permittivity_zz": 3.944, "gap_ev": {"r2scan": 4.356, "hse06": 5.462, "dielectric_dependent_pbe0": 6.267, "dielectric_dependent_pbe0_with_vibrations": 6.061}, "cations": {"Al": {"anions_around": 4.75, "median_bond_angstrom": 1.816}, "Zr": {"anions_around": 6.5, "median_bond_angstrom": 2.132}}, "largest_force_left_ev_angstrom": 0.024, "structure_from_learned_potential": {"lattice_angstrom": [[11.12, 0.0, 0.0], [0.0, 11.12, 0.0], [0.0, 0.0, 11.12]], "sites_fractional": [["O", 0.5736, 0.0662, 0.0808], ["O", 0.9048, 0.7723, 0.8419], ["O", 0.8041, 0.0668, 0.163], ["O", 0.3797, 0.2178, 0.1666], ["Zr", 0.9104, 0.9587, 0.8651], ["Zr", 0.0317, 0.0111, 0.1329], ["Al", 0.6354, 0.9112, 0.8042], ["Zr", 0.8412, 0.4285, 0.0589], ["O", 0.5649, 0.5677, 0.561], ["O", 0.2706, 0.8928, 0.5176], ["O", 0.1342, 0.4874, 0.7768], ["Zr", 0.648, 0.7294, 0.4894], ["O", 0.7561, 0.9485, 0.701], ["O", 0.8108, 0.6171, 0.0164], ["O", 0.9633, 0.946, 0.2975], ["Zr", 0.7879, 0.0043, 0.329], ["Al", 0.4415, 0.1472, 0.0429], ["O", 0.8222, 0.4762, 0.2314], ["O", 0.9837, 0.8387, 0.5242], ["Al", 0.8963, 0.5899, 0.5235], ["O", 0.3561, 0.7187, 0.6589], ["Al", 0.8721, 0.9363, 0.5874], ["O", 0.1726, 0.3844, 0.297], ["Zr", 0.4603, 0.6895, 0.8109], ["O", 0.0496, 0.6376, 0.9418], ["O", 0.6337, 0.2718, 0.1925], ["Zr", 0.9815, 0.3246, 0.27], ["O", 0.7125, 0.8536, 0.2338], ["O", 0.5063, 0.2797, 0.9795], ["O", 0.662, 0.4547, 0.041], ["O", 0.325, 0.7273, 0.9427], ["O", 0.4796, 0.5618, 0.9584], ["O", 0.6142, 0.6281, 0.3404], ["Al", 0.7022, 0.1645, 0.0991], ["O", 0.4419, 0.0407, 0.5819], ["O", 0.2961, 0.5201, 0.4786], ["O", 0.8172, 0.3589, 0.731], ["O", 0.7515, 0.2518, 0.9737], ["O", 0.0053, 0.0943, 0.9731], ["Zr", 0.2711, 0.9018, 0.9465], ["Zr", 0.1405, 0.9047, 0.6666], ["Zr", 0.7051, 0.5079, 0.6767], ["O", 0.0246, 0.4557, 0.1325], ["Zr", 0.3424, 0.8465, 0.3285], ["O", 0.0919, 0.1721, 0.2193], ["O", 0.8112, 0.2621, 0.3633], ["O", 0.4788, 0.8242, 0.4523], ["O", 0.2725, 0.225, 0.4698], ["Zr", 0.763, 0.6506, 0.2228], ["O", 0.3696, 0.2281, 0.7506], ["Zr", 0.1386, 0.4855, 0.9965], ["Al", 0.6516, 0.2556, 0.3492], ["Zr", 0.9976, 0.774, 0.3542], ["O", 0.8499, 0.1414, 0.8156], ["O", 0.5722, 0.0679, 0.7765], ["O", 0.5283, 0.8385, 0.9081], ["O", 0.9335, 0.5542, 0.6953], ["Zr", 0.2537, 0.2142, 0.285], ["Al", 0.6459, 0.595, 0.9719], ["O", 0.8309, 0.6852, 0.3955], ["Zr", 0.1975, 0.5647, 0.322], ["Zr", 0.6139, 0.8832, 0.0795], ["O", 0.3689, 0.0622, 0.9333], ["Al", 0.3014, 0.0615, 0.5001], ["O", 0.4662, 0.4789, 0.198], ["O", 0.9485, 0.8818, 0.0368], ["O", 0.6445, 0.6247, 0.8146], ["Zr", 0.4068, 0.3705, 0.8444], ["O", 0.8511, 0.0739, 0.5051], ["O", 0.9727, 0.3687, 0.9128], ["O", 0.9048, 0.2651, 0.1177], ["Zr", 0.6316, 0.0393, 0.5689], ["Al", 0.4062, 0.0763, 0.7678], ["O", 0.3686, 0.6506, 0.3054], ["O", 0.0233, 0.2544, 0.4391], ["Al", 0.0075, 0.6655, 0.7868], ["O", 0.6886, 0.2061, 0.6074], ["O", 0.5899, 0.3843, 0.7693], ["O", 0.5463, 0.3527, 0.4091], ["Zr", 0.482, 0.5128, 0.3984], ["Al", 0.542, 0.3737, 0.1092], ["Zr", 0.8647, 0.2656, 0.5466], ["Al", 0.9338, 0.7261, 0.0124], ["Al", 0.4088, 0.8632, 0.6034], ["Al", 0.9144, 0.2176, 0.945], ["O", 0.6116, 0.6928, 0.0961], ["O", 0.1725, 0.0795, 0.5988], ["O", 0.9812, 0.9791, 0.6967], ["O", 0.7718, 0.6688, 0.6057], ["Al", 0.9872, 0.41, 0.7537], ["O", 0.7301, 0.9277, 0.9385], ["O", 0.1928, 0.9444, 0.1035], ["Zr", 0.685, 0.23, 0.7944], ["O", 0.3283, 0.934, 0.7471], ["O", 0.1217, 0.906, 0.8538], ["O", 0.5562, 0.8354, 0.6747], ["O", 0.032, 0.2963, 0.6529], ["Al", 0.1319, 0.2248, 0.552], ["O", 0.1218, 0.716, 0.688], ["O", 0.7295, 0.8963, 0.4815], ["O", 0.0426, 0.5909, 0.4369], ["O", 0.233, 0.5806, 0.1306], ["Zr", 0.4053, 0.6443, 0.1123], ["O", 0.3088, 0.0334, 0.3399], ["O", 0.6315, 0.0989, 0.3882], ["Zr", 0.2395, 0.5779, 0.648], ["O", 0.4283, 0.8355, 0.1602], ["O", 0.1745, 0.7617, 0.3187], ["O", 0.3751, 0.5223, 0.7502], ["O", 0.9365, 0.7094, 0.1855], ["O", 0.8194, 0.4484, 0.5201], ["O", 0.2753, 0.3805, 0.9658]]}, "structure_after_r2scan": {"lattice_angstrom": [[11.09, -0.095, 0.205], [-0.095, 11.226, -0.051], [0.205, -0.051, 10.979]], "sites_fractional": [["O", 0.5684, 0.0641, 0.0826], ["O", 0.9017, 0.7722, 0.8431], ["O", 0.8017, 0.0669, 0.1599], ["O", 0.3951, 0.2348, 0.1617], ["Zr", 0.9021, 0.9603, 0.8652], ["Zr", 0.0347, 0.0126, 0.1243], ["Al", 0.6305, 0.9124, 0.8046], ["Zr", 0.8309, 0.423, 0.0701], ["O", 0.5644, 0.5717, 0.5682], ["O", 0.2748, 0.8943, 0.5167], ["O", 0.1328, 0.4872, 0.7767], ["Zr", 0.6491, 0.731, 0.4969], ["O", 0.7575, 0.9479, 0.7025], ["O", 0.8091, 0.6104, 0.019], ["O", 0.9635, 0.9469, 0.292], ["Zr", 0.7873, 0.0005, 0.3251], ["Al", 0.4428, 0.145, 0.0374], ["O", 0.8037, 0.4819, 0.2362], ["O", 0.9858, 0.8432, 0.5204], ["Al", 0.8961, 0.5908, 0.5195], ["O", 0.3573, 0.7194, 0.6624], ["Al", 0.8754, 0.9405, 0.5857], ["O", 0.1789, 0.3814, 0.2957], ["Zr", 0.4639, 0.6827, 0.8079], ["O", 0.048, 0.6396, 0.9393], ["O", 0.6361, 0.2715, 0.1957], ["Zr", 0.9923, 0.3163, 0.2673], ["O", 0.707, 0.8548, 0.2323], ["O", 0.5129, 0.2729, 0.9679], ["O", 0.6525, 0.4482, 0.0424], ["O", 0.3231, 0.7182, 0.9408], ["O", 0.4775, 0.5561, 0.9577], ["O", 0.6113, 0.6335, 0.3443], ["Al", 0.6977, 0.1598, 0.1021], ["O", 0.4469, 0.0427, 0.5804], ["O", 0.2946, 0.5196, 0.4795], ["O", 0.8168, 0.3602, 0.7371], ["O", 0.7524, 0.2527, 0.9814], ["O", 0.0051, 0.0952, 0.9652], ["Zr", 0.2768, 0.8938, 0.9401], ["Zr", 0.1401, 0.9038, 0.6661], ["Zr", 0.7073, 0.5077, 0.677], ["O", 0.0205, 0.4572, 0.1407], ["Zr", 0.3436, 0.8443, 0.3323], ["O", 0.1028, 0.1701, 0.2142], ["O", 0.8193, 0.2679, 0.3649], ["O", 0.4806, 0.8227, 0.4518], ["O", 0.2779, 0.2267, 0.4694], ["Zr", 0.7591, 0.6538, 0.2214], ["O", 0.3704, 0.2277, 0.7488], ["Zr", 0.1325, 0.4877, 0.9949], ["Al", 0.659, 0.2608, 0.3533], ["Zr", 0.9981, 0.7764, 0.3483], ["O", 0.8434, 0.1418, 0.8188], ["O", 0.5722, 0.0677, 0.7769], ["O", 0.5173, 0.8408, 0.9071], ["O", 0.9325, 0.5532, 0.6966], ["Zr", 0.2616, 0.2151, 0.2847], ["Al", 0.6443, 0.5871, 0.9738], ["O", 0.8312, 0.6872, 0.3944], ["Zr", 0.1976, 0.5626, 0.3221], ["Zr", 0.6046, 0.8797, 0.0817], ["O", 0.3655, 0.0619, 0.9323], ["Al", 0.3087, 0.0644, 0.4991], ["O", 0.4606, 0.4759, 0.2036], ["O", 0.9429, 0.8847, 0.0348], ["O", 0.6474, 0.625, 0.8174], ["Zr", 0.4057, 0.3708, 0.8422], ["O", 0.8503, 0.0762, 0.5065], ["O", 0.9713, 0.3711, 0.9155], ["O", 0.9113, 0.2628, 0.1172], ["Zr", 0.6389, 0.0438, 0.5723], ["Al", 0.4066, 0.0782, 0.7646], ["O", 0.3685, 0.6527, 0.3058], ["O", 0.0301, 0.2475, 0.4399], ["Al", 0.0039, 0.6676, 0.7846], ["O", 0.6911, 0.2096, 0.613], ["O", 0.5885, 0.3869, 0.7668], ["O", 0.5539, 0.3588, 0.4143], ["Zr", 0.4825, 0.5135, 0.4006], ["Al", 0.5301, 0.3612, 0.1167], ["Zr", 0.8681, 0.2665, 0.5493], ["Al", 0.9307, 0.7281, 0.0097], ["Al", 0.4108, 0.8632, 0.6039], ["Al", 0.9152, 0.2185, 0.9455], ["O", 0.6078, 0.6912, 0.0943], ["O", 0.1767, 0.0797, 0.5999], ["O", 0.9823, 0.9811, 0.6974], ["O", 0.775, 0.6692, 0.6071], ["Al", 0.9842, 0.4119, 0.7556], ["O", 0.7225, 0.9251, 0.9382], ["O", 0.193, 0.9418, 0.0978], ["Zr", 0.6809, 0.236, 0.8046], ["O", 0.3306, 0.9355, 0.7441], ["O", 0.1255, 0.8985, 0.8525], ["O", 0.5584, 0.8344, 0.6724], ["O", 0.0315, 0.2964, 0.6551], ["Al", 0.1345, 0.2224, 0.5547], ["O", 0.1196, 0.7156, 0.6808], ["O", 0.7313, 0.898, 0.4813], ["O", 0.0401, 0.5921, 0.4311], ["O", 0.23, 0.579, 0.1315], ["Zr", 0.4028, 0.6413, 0.1109], ["O", 0.317, 0.0366, 0.3361], ["O", 0.6391, 0.1042, 0.3899], ["Zr", 0.24, 0.5786, 0.6503], ["O", 0.4254, 0.8338, 0.1558], ["O", 0.1759, 0.7614, 0.3186], ["O", 0.3744, 0.5205, 0.749], ["O", 0.935, 0.713, 0.1805], ["O", 0.8211, 0.4484, 0.522], ["O", 0.2697, 0.3817, 0.9661]]}, "run_times": ["r²SCAN and HSE06 on the channel in our DFT code, 2 runs (3 to 12 atoms): 8 to 30 s each on 16 vCPUs (AMD EPYC, Intel Xeon).", "melt, quench and vibrations of the glass with PET-MAD, 6 runs (112 atoms): 2,454 to 3,212 s each on 4 vCPUs (AMD EPYC).", "r²SCAN relaxation of the glass in our DFT code, 6 runs (112 atoms): 98 to 473 s each on 16 vCPUs (AMD EPYC, Intel Xeon).", "levels of the glass in our DFT code, once with HSE06 and twice with dielectric-dependent PBE0, 6 runs (112 atoms): 279 to 484 s each on 16 vCPUs (AMD EPYC, Intel Xeon).", "melt and quench of the film with PET-MAD, 16 runs (124 atoms): 737 to 2,290 s each on 4 vCPUs (AMD EPYC, Intel Xeon).", "relaxation of the sheet on the film with PET-MAD and D3, 16 runs (160 atoms): 459 to 663 s each on 4 vCPUs (AMD EPYC).", "r²SCAN+rVV10 relaxation of the stack in our DFT code, 16 runs (160 atoms): 52 to 189 s each on 16 vCPUs (AMD EPYC, Intel Xeon)."]}